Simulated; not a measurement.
{"formula": "NaLa2OsO6", "space_group": "P2_1/c", "property": "electric field gradients and quadrupole couplings", "method": {"name": "r²SCAN", "program": "dft", "known_error": "These runs use the DFT code's usual PAW data, as the ground state did."}, "notes": ["The gradients are for atoms at rest. Vzz is the tensor's principal value of largest size. A coupling is the size of eQVzz/h, for the isotope's tabulated quadrupole moment Q (Stone, IAEA, INDC(NDS)-0833, 2021). A site's number counts its element's sites in the structure's order.", "Spin–orbit coupling is left out, which can move the gradients at and beside Os. In our tests it moved some heavy elements' by next to nothing, and Bi's in Bi₂Se₃ by over half.", "We haven't compared a gradient at Os with measurement, so the known error doesn't cover it.", "The gradients are those of the magnetic state, whose order, uneven filling of the orbitals or slight distortion can give a site a gradient or an asymmetry that the structure's symmetry forbids. Where it makes a site's atoms differ, the largest is given. An NQR line leaves out the hyperfine field of that order, which would split it.", "The gradient at Os depends on how its open d shell is filled, which spin–orbit coupling, left out here, can change. In our tests on four salts of Fe with nearly degenerate d orbitals, the splittings were mostly 1.6 to 3 times too large.", "The remaining notes are on the crystal's structure and ground state.", "With spin–orbit coupling a gap in r²SCAN is usually too narrow, so it needn't be nearer the real one than the gap without.", "The magnetic orders were compared without spin–orbit coupling, which is strong on Os, and can change which is lowest.", "r²SCAN can choose the wrong magnetic order, or give one to a crystal that really has none."], "caution": "Some of these results are doubtful; see the notes after them.", "structure": {"cell": {"a": 5.619, "b": 5.951, "c": 9.771, "beta": 124.52}, "sites": [["Na", "2a", 0, 0, 0], ["La", "4e", 0.2311, 0.0641, 0.7476], ["Os", "2d", 0.5, 0, 0.5], ["O", "4e", 0.1638, 0.176, 0.4511], ["O", "4e", 0.269, 0.7215, 0.4383], ["O", "4e", 0.3765, 0.0425, 0.269]], "relaxed_in": "r²SCAN", "starting_structure": "a measured one from the Crystallography Open Database"}, "values": {"sites": {"Na": {"Vzz_1e21_V_per_m2": 0.45, "asymmetry": 0.89, "isotope": "23Na", "quadrupole_coupling_size_MHz": 1.13, "highest_NQR_line_MHz": 0.633}, "La": {"Vzz_1e21_V_per_m2": -11.9, "asymmetry": 0.3, "isotope": "139La", "quadrupole_coupling_size_MHz": 59.2, "highest_NQR_line_MHz": 12.6}, "Os": {"Vzz_1e21_V_per_m2": 2.53, "asymmetry": 0.52, "Vzz_axis": "towards a neighbouring O", "isotope": "189Os", "quadrupole_coupling_size_MHz": 52.6, "highest_NQR_line_MHz": 27.5}, "O1": {"Vzz_1e21_V_per_m2": 4.86, "asymmetry": 0.55, "isotope": "17O", "quadrupole_coupling_size_MHz": 3.01, "highest_NQR_line_MHz": 0.858}, "O2": {"Vzz_1e21_V_per_m2": 5.48, "asymmetry": 0.6, "isotope": "17O", "quadrupole_coupling_size_MHz": 3.39, "highest_NQR_line_MHz": 0.959}, "O3": {"Vzz_1e21_V_per_m2": 5.3, "asymmetry": 0.18, "isotope": "17O", "quadrupole_coupling_size_MHz": 3.28, "highest_NQR_line_MHz": 0.977}}}, "ground_state": {"method": "r²SCAN", "program": "dft", "energy_above_hull_meV_per_atom": 0, "magnetic_order": "antiferromagnetic"}, "notes_on_the_results": {"notes": ["By Löwdin's projections in the DFT code, Os's d orbitals hold 5.73 electrons, and dxy + dx²−y² − (dxz + dyz)/2 − dz² is 0.00, with z along the axis of Vzz. These counts move charge from anions to cations, so they compare only between sites with like neighbours, and to about 0.03 electron. A positive imbalance makes Vzz more positive, but uneven p orbitals, which aren't counted, often outweigh it.", "Where the asymmetry is near 1, Vzz's sign and axis say little.", "The remaining notes are on the crystal's structure and ground state.", "The ground state's band edges weren't searched for again with spin–orbit coupling, so its gap with that may be too wide.", "Without a U, the gap in r²SCAN of a compound with moments on an open d shell can be several times too narrow."]}, "run_times": {"this_property": ["r²SCAN single point with electric field gradients (40 atoms, 96 k-points, spin-polarised): 1.8 min on 16 vCPUs (Intel Xeon).", "r²SCAN single point (40 atoms, 96 k-points, spin-polarised): 88 s on 16 vCPUs (AMD EPYC).", "Together these used 53 vCPU-minutes."]}}